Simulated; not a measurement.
{"formula": "BiICl2", "space_group": "C2/m", "property": "refractive index and optical absorption", "method": {"name": "r²SCAN with spin–orbit coupling, by independent particles, with the shift that would give HSE06's gap without the coupling, and without excitons, local fields or phonons", "program": "dft", "known_error": "In our tests it missed 15 measured gaps of compounds of Tl, Pb or Bi by 0.4 eV on average, mostly too low, and eight refractive indices were 4% too high."}, "notes": ["Each transition is smeared by 0.1 eV, which limits how well an onset is placed.", "Local fields would lower the index and the absorption most for light polarised perpendicular to its layers. In our tests on four layered semiconductors, that index less the one within the layers was 0.2 to 0.6 too high, so a large birefringence may be half the real one, and a small one many times too small or of the wrong sign.", "The remaining notes are on the crystal's structure and ground state.", "Without spin–orbit coupling, the gap in r²SCAN+rVV10 of a compound of Pb, Bi or Po can be far wider than the real one, as it is in PbTe and Bi₂Te₃.", "With spin–orbit coupling a gap in r²SCAN+rVV10 is usually too narrow, so it needn't be nearer the real one than the gap without."], "values": {"refractive_index_at_long_wavelengths": 2.35, "electronic_permittivity": 5.53, "refractive_index_at_589_nm": 2.65, "refractive_index_at_589_nm_by_polarisation": {"at 37° from a": 2.27, "at 48° from c": 2.79, "along b": 2.85}, "birefringence_at_long_wavelengths": 0.345, "birefringence_at_589_nm": 0.579, "abbe_number": null, "onset_of_direct_absorption_at_1_per_μm_eV": 2.38, "onset_above_band_gap_eV": 0.08, "onset_of_direct_absorption_at_10_per_μm_eV": 2.72, "direct_absorption_at_589_nm_per_μm": 0, "efficiency_of_an_ideal_solar_cell_0.5_μm_thick_by_direct_absorption_percent": 13.8}, "structure": {"cell": {"a": 6.782, "b": 13.076, "c": 6.478, "beta": 101.18}, "sites": [["Bi", "4g", 0, 0.1644, 0], ["I", "4i", 0.229, 0, 0.2879], ["Cl", "8j", 0.2154, 0.3156, 0.2414]], "relaxed_in": "r²SCAN+rVV10", "starting_structure": "a calculated one, made by putting other elements into a structure from the Materials Project or the Crystallography Open Database and relaxing it with the learned potential PET-OMat"}, "ground_state": {"method": "r²SCAN+rVV10", "program": "dft", "energy_above_hull_meV_per_atom": 24, "magnetic_order": "none"}, "notes_on_the_results": {"notes": ["Every transition is moved up by 0.41 eV, which without the coupling would make the least direct gap 3.41 eV, as in HSE06. The coupling narrows r²SCAN's least direct gap by 1.03 eV, to 1.97 eV, which the shift makes 2.38 eV. It narrows r²SCAN's band gap by 1.05 eV, and the same change turns the 3.35 eV in HSE06 into 2.30 eV.", "Some polarisation reaches 1 per μm at 2.38 eV, and at 2.54 eV all of them do, a spread of 0.16 eV. The first polarisation lies at 50° from a and the last at 39° from a, 89° apart.", "Up to 9 eV, the mean ε₂, smoothed by 0.1 eV, has peaks of 6.4 at 3.5 eV and 7.2 at 5.0 eV.", "The mean index rises by 0.4188 from 656 to 486 nm, for an Abbe number of 3.9, which doesn't count, since the crystal absorbs at or near those wavelengths.", "Sunlight (AM1.5G) offers 9.0 mA/cm² above the band gap of 2.30 eV, of which a film 500 nm thick on a mirror, with no reflection at its front, absorbs 7.5 by direct transitions. With only the radiative loss of a perfect absorber with that gap, a film's efficiency would be 13.8%.", "Without the coupling, by the same functional and shift, absorption would reach 1 per μm at 3.49 eV, which is 0.14 eV above its band gap of 3.35 eV; the spread between polarisations would be 0.27 eV; the index at 589 nm would be 2.39; the Abbe number would be 11.3; a film's efficiency would be 1.3%."]}, "run_times": {"this_property": ["r²SCAN single point, 2 runs (8 atoms): 5 s (36 k-points) and 16 s (135 k-points) on 4 vCPUs (AMD EPYC).", "r²SCAN single point with band energies, 2 runs (8 atoms, 36 k-points): 6 s (bands at 10 k-points) and 18 s (bands at 66 k-points) on 4 vCPUs (AMD EPYC).", "HSE06 single point with band energies (8 atoms, 36 k-points, bands at 5 k-points): 9 s on 16 vCPUs (AMD EPYC).", "r²SCAN+SOC single point with band energies (8 atoms, 36 k-points, with a search for the band edges over many further k-points): 9 s on 16 vCPUs (AMD EPYC).", "r²SCAN+SOC single point with independent-particle optics (8 atoms, 45 k-points, 1,215-point k-mesh for the optics, 190 bands): 4.8 min on 16 vCPUs (AMD EPYC).", "r²SCAN single point with independent-particle optics (8 atoms, 45 k-points, 1,215-point k-mesh for the optics, 95 bands): 47 s on 16 vCPUs (AMD EPYC).", "r²SCAN single point with independent-particle optics (8 atoms, 80 k-points, 95 bands, k·p interpolation between the k-points): 27 s on 4 vCPUs (AMD EPYC).", "Together these used 1.7 vCPU-hours."]}}